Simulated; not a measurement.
{"material": "amorphous In₀.₈Mg₀.₂O₁.₄ on monolayer WSe₂", "family": "amorphous insulators on monolayer channels", "design": {"channel": "WSe2", "host": "In", "guest": "Mg", "share": 0.2, "nitrogen": 0}, "what": "one periodic stack of amorphous In₀.₈Mg₀.₂O₁.₄ and monolayer WSe₂, with two interfaces", "formula": "In48Mg12W12H8O88Se24", "method": "A stack is periodic, with one perfect trigonal prismatic sheet of 12 formula units between the two faces of a film of the insulator. The film was melted and quenched alone by the learned potential PET-MAD, with every mass set to 25 u, and four hydrogens on each face, which extra anions balance (two H₂O in an oxide). Restraints kept it within 21 Å, the anions apart, and each hydrogen on an anion near its face. That potential, with D3's dispersion, laid the sheet on the film and set the stack's height. Then r²SCAN+rVV10 relaxed its atoms for up to about eight steps at Γ, and r²SCAN at one other k-point lined up the sheet and the film's middle by the potentials at their atoms. The insulator's edges are medians over 6 cells of the glass alone, which PET-MAD quenched and r²SCAN relaxed. They are from PBE0 with 1/ε∞ of exact exchange, in one snapshot of PET-MAD's zero-point and 300 K vibrations. The sheet is cut from the 2H crystal, as r²SCAN+rVV10 relaxes that. Its edges are the free sheet's in HSE06, each moved as spin–orbit coupling moves r²SCAN's. The code is our DFT code, but for the crystal, the spin–orbit shifts and the glass's ε∞, which are VASP's.", "check_against_measurements": {"summary": "This method failed its check, against 20 barriers for holes by photoemission on MoS₂ and WS₂ of one or more layers. A change of insulator was 1.31 eV off (root mean square), where 0.5 was allowed and predicting no change gives 1.28. The values were 1.0 eV off, and the worst, one each of TiO₂ and ZnO, 2.5 eV. Three changes of channel on silica were 0.95 eV off, against 0.57. Six conduction edges by internal photoemission were from 0.4 eV too low to 1.4 eV too high. These figures are from before hydrogen was tethered to the anions in the melt. The channel's gap, which the barrier for electrons subtracts, is unchecked, as are the density, the permittivity and the bonds.", "properties": {}}, "caveats": ["The barriers rest on the dipoles of the film's faces, which the potential and the assumed amount of hydrogen set, and the standard errors leave that out. The potential feels no long-range field, and nothing keeps a film unpolarised. So a stack's barriers are for the film's middle, between faces whose own can differ by 2 eV. An insulator that is grown on a sheet may meet it quite differently, and its screening of the sheet's gap isn't included.", "A stack has a gap if r²SCAN gives it over 0.3 eV at its one k-point. The others are averaged in, and the mean is unsound if they are the majority.", "By our own rule, a cell is partly crystallised if its cations' strongest Bragg peak is over half a perfect crystal's. Glassy ones have 0.15 to 0.4 of it, and some lie between.", "The hybrid's gaps of these glasses can miss those of real films by about 2 eV either way. Silica's is 9.9 eV against a measured 8.9 (Afanas'ev and Stesmans, 2000).", "The quick quench leaves defects in some films, such as molecules of water, or silicon with under four anions."], "this_stack": {"electron_barrier_ev": -0.637, "hole_barrier_ev": 1.705, "r2scan_gap_at_one_k_point_ev": 1.812}, "mean_of_all_stacks": {"electron_barrier_ev": -1.091, "hole_barrier_ev": 2.159, "percent_with_a_gap": 100.0}, "partly_crystallised": false, "strongest_bragg_peak_of_the_cations": 0.417, "closest_pair_across_without_hydrogen": {"atoms": "Se–In", "angstrom": 2.89}, "hydrogens_on_no_anion": 0, "oxygens_with_two_or_more_hydrogens": 0, "quench_ps": 15.0, "structure_from_learned_potential": {"lattice_angstrom": [[11.424, 0.0, 0.0], [-5.712, 9.894, 0.0], [0.0, 0.0, 26.31]], "sites_fractional": [["W", 0.1882, 0.6801, 0.0667], ["Se", 0.8542, 0.3469, 0.0038], ["Se", 0.8568, 0.3506, 0.1295], ["W", 0.3549, 0.0132, 0.0671], ["Se", 0.0223, 0.6803, 0.003], ["Se", 0.0228, 0.682, 0.1301], ["W", 0.1923, 0.1809, 0.0652], ["Se", 0.8547, 0.8467, 0.003], ["Se", 0.8566, 0.8479, 0.1299], ["W", 0.3561, 0.514, 0.0663], ["Se", 0.0222, 0.1803, 0.0027], ["Se", 0.0266, 0.1797, 0.1268], ["W", 0.5221, 0.8475, 0.0672], ["Se", 0.1898, 0.5147, 0.0028], ["Se", 0.1891, 0.5134, 0.1296], ["W", 0.5216, 0.3474, 0.0676], ["Se", 0.1897, 0.0125, 0.0025], ["Se", 0.1885, 0.0142, 0.1295], ["W", 0.6893, 0.6813, 0.0671], ["Se", 0.3582, 0.3488, 0.0027], ["Se", 0.3544, 0.347, 0.1298], ["W", 0.855, 0.0128, 0.0662], ["Se", 0.5233, 0.6824, 0.0038], ["Se", 0.5219, 0.6801, 0.1302], ["W", 0.6887, 0.1811, 0.0681], ["Se", 0.3552, 0.8469, 0.004], ["Se", 0.3546, 0.8464, 0.1304], ["W", 0.8567, 0.516, 0.067], ["Se", 0.5229, 0.1809, 0.0051], ["Se", 0.5206, 0.1801, 0.131], ["W", 0.0221, 0.8469, 0.0663], ["Se", 0.6887, 0.5134, 0.0048], ["Se", 0.6892, 0.515, 0.1305], ["W", 0.0234, 0.3489, 0.0659], ["Se", 0.6889, 0.016, 0.0051], ["Se", 0.6896, 0.0134, 0.1304], ["In", 0.9882, 0.1233, 0.5486], ["O", 0.3113, 0.8575, 0.4155], ["In", 0.7311, 0.0388, 0.3103], ["O", 0.4589, 0.3572, 0.5283], ["O", 0.5858, 0.4185, 0.7958], ["In", 0.5796, 0.7394, 0.8719], ["O", 0.0927, 0.5736, 0.8493], ["O", 0.5627, 0.2359, 0.4324], ["O", 0.1271, 0.3514, 0.3971], ["Mg", 0.0157, 0.8924, 0.8416], ["O", 0.0827, 0.3791, 0.7915], ["In", 0.5897, 0.211, 0.3531], ["O", 0.6702, 0.1871, 0.2755], ["In", 0.7088, 0.1944, 0.575], ["O", 0.7062, 0.7099, 0.3631], ["O", 0.6372, 0.8679, 0.7991], ["O", 0.685, 0.513, 0.4449], ["In", 0.6052, 0.1888, 0.8612], ["Mg", 0.1476, 0.6935, 0.6565], ["Mg", 0.1114, 0.1738, 0.6703], ["In", 0.0249, 0.3696, 0.4761], ["O", 0.116, 0.9108, 0.7707], ["Mg", 0.5777, 0.6966, 0.754], ["O", 0.9017, 0.9755, 0.4125], ["In", 0.7407, 0.5355, 0.3305], ["In", 0.78, 0.008, 0.6697], ["O", 0.0765, 0.6094, 0.7224], ["In", 0.6688, 0.2463, 0.6996], ["O", 0.9984, 0.0565, 0.8422], ["O", 0.7916, 0.383, 0.36], ["In", 0.8648, 0.3627, 0.256], ["O", 0.9532, 0.5118, 0.472], ["In", 0.9737, 0.8803, 0.7157], ["O", 0.5515, 0.8736, 0.285], ["O", 0.8429, 0.5313, 0.2621], ["O", 0.5645, 0.8561, 0.4568], ["O", 0.8443, 0.3705, 0.7445], ["O", 0.6926, 0.7291, 0.497], ["O", 0.6876, 0.9252, 0.9057], ["In", 0.8533, 0.5585, 0.7164], ["O", 0.1901, 0.16, 0.2496], ["O", 0.3343, 0.0257, 0.4952], ["In", 0.048, 0.6662, 0.2981], ["O", 0.4707, 0.5373, 0.703], ["In", 0.4295, 0.3913, 0.8448], ["O", 0.9027, 0.2099, 0.2233], ["O", 0.3007, 0.6454, 0.6409], ["O", 0.2492, 0.372, 0.8687], ["O", 0.3338, 0.2787, 0.6548], ["O", 0.546, 0.3711, 0.3402], ["O", 0.4396, 0.6854, 0.365], ["O", 0.5024, 0.1829, 0.5978], ["In", 0.5114, 0.9282, 0.7638], ["Mg", 0.7672, 0.3888, 0.4421], ["O", 0.6426, 0.0574, 0.7115], ["O", 0.9059, 0.6059, 0.7948], ["O", 0.42, 0.5045, 0.4394], ["O", 0.6545, 0.9954, 0.6063], ["In", 0.8985, 0.862, 0.478], ["O", 0.5911, 0.5507, 0.5947], ["O", 0.0411, 0.9673, 0.5409], ["O", 0.5836, 0.5522, 0.8944], ["In", 0.0892, 0.6899, 0.4345], ["Mg", 0.9185, 0.528, 0.5444], ["In", 0.2247, 0.028, 0.2909], ["O", 0.8189, 0.9993, 0.5066], ["O", 0.9642, 0.1411, 0.6229], ["In", 0.4623, 0.8445, 0.638], ["In", 0.0134, 0.1392, 0.27], ["O", 0.8482, 0.947, 0.2926], ["O", 0.4553, 0.0431, 0.8124], ["O", 0.9697, 0.7238, 0.6642], ["Mg", 0.4975, 0.356, 0.6067], ["O", 0.1273, 0.3598, 0.6814], ["In", 0.4168, 0.8619, 0.3493], ["O", 0.8112, 0.2815, 0.6421], ["In", 0.5814, 0.7175, 0.3055], ["In", 0.0963, 0.1616, 0.4109], ["In", 0.2788, 0.0257, 0.414], ["Mg", 0.1563, 0.8949, 0.5172], ["In", 0.3298, 0.0776, 0.6488], ["O", 0.4449, 0.1555, 0.7177], ["O", 0.8533, 0.257, 0.4318], ["O", 0.3854, 0.0512, 0.3375], ["O", 0.2976, 0.2123, 0.4302], ["In", 0.9287, 0.8618, 0.3473], ["In", 0.7216, 0.058, 0.4475], ["O", 0.8123, 0.7811, 0.8498], ["Mg", 0.2762, 0.5417, 0.4064], ["In", 0.016, 0.3552, 0.6165], ["O", 0.1711, 0.8646, 0.8615], ["In", 0.3051, 0.3942, 0.508], ["O", 0.9437, 0.0455, 0.7189], ["Mg", 0.0397, 0.4232, 0.7263], ["O", 0.2036, 0.7523, 0.5149], ["In", 0.6499, 0.6637, 0.6585], ["O", 0.3064, 0.8856, 0.6502], ["O", 0.7657, 0.707, 0.7268], ["O", 0.6562, 0.4219, 0.683], ["O", 0.0509, 0.5524, 0.5973], ["O", 0.463, 0.2465, 0.8874], ["In", 0.1289, 0.2355, 0.8107], ["O", 0.72, 0.3748, 0.5338], ["In", 0.3503, 0.8682, 0.8712], ["In", 0.6756, 0.5433, 0.5238], ["O", 0.2672, 0.7929, 0.2896], ["O", 0.4648, 0.5904, 0.814], ["In", 0.8025, 0.0157, 0.8421], ["In", 0.5069, 0.2053, 0.5114], ["Mg", 0.3138, 0.069, 0.7769], ["In", 0.2644, 0.5554, 0.8397], ["O", 0.9198, 0.2802, 0.5449], ["In", 0.2436, 0.6157, 0.5596], ["O", 0.1288, 0.0346, 0.3597], ["Mg", 0.3119, 0.4762, 0.6533], ["O", 0.2273, 0.5265, 0.4851], ["O", 0.4495, 0.7837, 0.5557], ["O", 0.6029, 0.0797, 0.5089], ["O", 0.0723, 0.8613, 0.449], ["In", 0.4653, 0.3573, 0.7248], ["O", 0.8938, 0.6877, 0.5417], ["In", 0.1229, 0.7248, 0.792], ["O", 0.6184, 0.0396, 0.3731], ["O", 0.63, 0.5934, 0.2666], ["In", 0.5856, 0.6977, 0.4266], ["O", 0.1139, 0.0003, 0.6517], ["O", 0.2324, 0.4221, 0.5799], ["O", 0.9181, 0.2087, 0.32], ["In", 0.9833, 0.3889, 0.3617], ["In", 0.6563, 0.8554, 0.5488], ["In", 0.9162, 0.4065, 0.8219], ["O", 0.0493, 0.8468, 0.2808], ["O", 0.7586, 0.4108, 0.8737], ["In", 0.955, 0.8304, 0.6021], ["O", 0.1357, 0.5886, 0.3823], ["In", 0.7416, 0.5838, 0.8335], ["O", 0.3297, 0.7704, 0.7928], ["O", 0.5268, 0.0189, 0.9102], ["O", 0.3012, 0.2378, 0.7828], ["O", 0.5904, 0.8099, 0.69], ["O", 0.0513, 0.4845, 0.2868], ["In", 0.4906, 0.376, 0.4151], ["O", 0.7794, 0.8428, 0.6143], ["O", 0.9365, 0.6796, 0.3625], ["O", 0.1082, 0.2328, 0.4891], ["In", 0.411, 0.885, 0.4912], ["O", 0.7873, 0.1958, 0.8409], ["O", 0.3848, 0.7116, 0.8928], ["H", 0.302, 0.7597, 0.2635], ["H", 0.6053, 0.1464, 0.2483], ["H", 0.6941, 0.6354, 0.2393], ["H", 0.9322, 0.2267, 0.1884], ["H", 0.386, 0.1732, 0.9033], ["H", 0.592, 0.9798, 0.9103], ["H", 0.6061, 0.5346, 0.9279], ["H", 0.7931, 0.4267, 0.9081]]}, "structure_after_r2scan": {"lattice_angstrom": [[11.424, 0.0, 0.0], [-5.712, 9.894, 0.0], [0.0, 0.0, 26.31]], "sites_fractional": [["W", 0.2032, 0.697, 0.0727], ["Se", 0.871, 0.3652, 0.0105], ["Se", 0.8712, 0.3662, 0.1362], ["W", 0.3707, 0.0307, 0.0723], ["Se", 0.0372, 0.6978, 0.009], ["Se", 0.0387, 0.7, 0.137], ["W", 0.2057, 0.1979, 0.0722], ["Se", 0.8711, 0.8658, 0.0087], ["Se", 0.8719, 0.8659, 0.1363], ["W", 0.3711, 0.5312, 0.0725], ["Se", 0.0384, 0.1989, 0.0088], ["Se", 0.0413, 0.1978, 0.1355], ["W", 0.5367, 0.8641, 0.0719], ["Se", 0.2041, 0.5308, 0.0089], ["Se", 0.2057, 0.5319, 0.1365], ["W", 0.5373, 0.3651, 0.0733], ["Se", 0.2046, 0.0309, 0.0084], ["Se", 0.2049, 0.0313, 0.1358], ["W", 0.7047, 0.6996, 0.0727], ["Se", 0.3721, 0.3652, 0.0088], ["Se", 0.3701, 0.3643, 0.1366], ["W", 0.8715, 0.0322, 0.0724], ["Se", 0.5377, 0.6983, 0.0087], ["Se", 0.5374, 0.6984, 0.136], ["W", 0.7027, 0.1975, 0.0736], ["Se", 0.3688, 0.8629, 0.0089], ["Se", 0.3705, 0.8641, 0.136], ["W", 0.8719, 0.5341, 0.0735], ["Se", 0.5386, 0.1992, 0.0097], ["Se", 0.5353, 0.197, 0.1368], ["W", 0.0378, 0.8648, 0.0725], ["Se", 0.7049, 0.5317, 0.0101], ["Se", 0.704, 0.5331, 0.1367], ["W", 0.0396, 0.365, 0.0731], ["Se", 0.7048, 0.0334, 0.0094], ["Se", 0.7016, 0.0283, 0.1354], ["In", 0.9894, 0.1224, 0.5452], ["O", 0.3155, 0.853, 0.4139], ["In", 0.7364, 0.0489, 0.3031], ["O", 0.4528, 0.3526, 0.5251], ["O", 0.5811, 0.4125, 0.7962], ["In", 0.5762, 0.7374, 0.8721], ["O", 0.0876, 0.5704, 0.8491], ["O", 0.533, 0.2112, 0.4286], ["O", 0.1244, 0.358, 0.3983], ["Mg", 0.0097, 0.89, 0.8412], ["O", 0.0782, 0.3777, 0.7905], ["In", 0.5863, 0.2074, 0.3498], ["O", 0.6647, 0.1967, 0.2722], ["In", 0.7113, 0.1905, 0.5723], ["O", 0.7061, 0.701, 0.363], ["O", 0.6333, 0.8683, 0.7989], ["O", 0.674, 0.4941, 0.443], ["In", 0.5994, 0.189, 0.8627], ["Mg", 0.1443, 0.6915, 0.6555], ["Mg", 0.1079, 0.1701, 0.6684], ["In", 0.0267, 0.3705, 0.4732], ["O", 0.1111, 0.9073, 0.7699], ["Mg", 0.5744, 0.696, 0.7529], ["O", 0.9, 0.9647, 0.4119], ["In", 0.7377, 0.5325, 0.331], ["In", 0.7771, 0.0034, 0.6671], ["O", 0.0724, 0.6075, 0.722], ["In", 0.6647, 0.2417, 0.6971], ["O", 0.9926, 0.0545, 0.8407], ["O", 0.7871, 0.3773, 0.3599], ["In", 0.8569, 0.3679, 0.2457], ["O", 0.9555, 0.5129, 0.4689], ["In", 0.9708, 0.8769, 0.7141], ["O", 0.555, 0.8798, 0.2808], ["O", 0.848, 0.5383, 0.2632], ["O", 0.5636, 0.8541, 0.4549], ["O", 0.8389, 0.3651, 0.743], ["O", 0.6883, 0.7223, 0.4936], ["O", 0.6841, 0.9223, 0.9071], ["In", 0.8494, 0.5552, 0.7157], ["O", 0.1742, 0.1286, 0.2369], ["O", 0.3365, 0.0239, 0.4966], ["In", 0.0529, 0.6539, 0.3029], ["O", 0.4681, 0.5335, 0.702], ["In", 0.4244, 0.3891, 0.8448], ["O", 0.8783, 0.1783, 0.2351], ["O", 0.2979, 0.644, 0.64], ["O", 0.2438, 0.3706, 0.8676], ["O", 0.3298, 0.2749, 0.6536], ["O", 0.5422, 0.3657, 0.3382], ["O", 0.4473, 0.6891, 0.3611], ["O", 0.502, 0.1832, 0.5969], ["In", 0.5091, 0.9311, 0.765], ["Mg", 0.7687, 0.3855, 0.4402], ["O", 0.6307, 0.0484, 0.7075], ["O", 0.8996, 0.5994, 0.7944], ["O", 0.4154, 0.5009, 0.436], ["O", 0.6536, 0.9918, 0.6037], ["In", 0.8984, 0.8559, 0.4769], ["O", 0.5885, 0.5466, 0.5923], ["O", 0.0409, 0.9646, 0.5393], ["O", 0.5779, 0.549, 0.895], ["In", 0.0856, 0.6903, 0.4295], ["Mg", 0.9196, 0.5291, 0.5412], ["In", 0.2233, 0.0217, 0.2874], ["O", 0.8178, 0.9949, 0.5047], ["O", 0.9627, 0.1379, 0.6199], ["In", 0.4616, 0.8431, 0.6369], ["In", 0.0148, 0.1147, 0.2757], ["O", 0.8259, 0.9205, 0.2913], ["O", 0.4516, 0.0433, 0.8134], ["O", 0.9652, 0.7185, 0.6617], ["Mg", 0.489, 0.3522, 0.6045], ["O", 0.1234, 0.3565, 0.6799], ["In", 0.4214, 0.8611, 0.3454], ["O", 0.8089, 0.2767, 0.6401], ["In", 0.6097, 0.7391, 0.3013], ["In", 0.0835, 0.1597, 0.4044], ["In", 0.303, 0.0327, 0.4157], ["Mg", 0.1567, 0.8944, 0.5147], ["In", 0.3278, 0.0755, 0.6475], ["O", 0.4404, 0.1512, 0.717], ["O", 0.8487, 0.2538, 0.4318], ["O", 0.3785, 0.0437, 0.3354], ["O", 0.282, 0.1999, 0.4197], ["In", 0.927, 0.8543, 0.3476], ["In", 0.7199, 0.0533, 0.4443], ["O", 0.8063, 0.7765, 0.8496], ["Mg", 0.2765, 0.547, 0.4014], ["In", 0.0142, 0.3521, 0.6144], ["O", 0.1661, 0.8622, 0.8611], ["In", 0.3028, 0.3971, 0.5054], ["O", 0.9388, 0.0414, 0.7164], ["Mg", 0.0355, 0.4202, 0.7249], ["O", 0.2021, 0.7515, 0.5145], ["In", 0.6478, 0.6581, 0.657], ["O", 0.3042, 0.8839, 0.6467], ["O", 0.7644, 0.7035, 0.7253], ["O", 0.653, 0.419, 0.6827], ["O", 0.0476, 0.5492, 0.5957], ["O", 0.4569, 0.246, 0.8886], ["In", 0.1238, 0.2339, 0.8097], ["O", 0.7199, 0.3716, 0.5304], ["In", 0.346, 0.8668, 0.8716], ["In", 0.6708, 0.5382, 0.5207], ["O", 0.2683, 0.78, 0.2866], ["O", 0.462, 0.5889, 0.8136], ["In", 0.7972, 0.0152, 0.8435], ["In", 0.5087, 0.2043, 0.5111], ["Mg", 0.3089, 0.0665, 0.7767], ["In", 0.2609, 0.5551, 0.8393], ["O", 0.9211, 0.2793, 0.5424], ["In", 0.2416, 0.6149, 0.5586], ["O", 0.1014, 0.0591, 0.3399], ["Mg", 0.3087, 0.4748, 0.6528], ["O", 0.2289, 0.5316, 0.483], ["O", 0.4493, 0.7788, 0.5542], ["O", 0.6035, 0.0781, 0.5067], ["O", 0.0812, 0.8695, 0.4445], ["In", 0.4623, 0.3537, 0.7245], ["O", 0.8912, 0.6874, 0.5374], ["In", 0.1172, 0.7218, 0.7923], ["O", 0.6212, 0.0412, 0.3687], ["O", 0.6341, 0.5929, 0.2658], ["In", 0.5816, 0.6954, 0.4232], ["O", 0.1117, 0.9962, 0.6507], ["O", 0.231, 0.4209, 0.578], ["O", 0.9288, 0.1803, 0.3323], ["In", 0.9741, 0.3743, 0.3578], ["In", 0.6563, 0.8499, 0.547], ["In", 0.9106, 0.403, 0.8209], ["O", 0.0534, 0.8347, 0.2867], ["O", 0.755, 0.4097, 0.8748], ["In", 0.9546, 0.8277, 0.6001], ["O", 0.129, 0.5883, 0.3745], ["In", 0.7364, 0.579, 0.8342], ["O", 0.3255, 0.7699, 0.7925], ["O", 0.5198, 0.0194, 0.9124], ["O", 0.2963, 0.2357, 0.7819], ["O", 0.5905, 0.8048, 0.6869], ["O", 0.0364, 0.4607, 0.2831], ["In", 0.479, 0.3671, 0.4121], ["O", 0.7781, 0.8371, 0.6119], ["O", 0.9335, 0.6726, 0.366], ["O", 0.1092, 0.2317, 0.4856], ["In", 0.4103, 0.8797, 0.4906], ["O", 0.7797, 0.1936, 0.8406], ["O", 0.3812, 0.7106, 0.8927], ["H", 0.3036, 0.7445, 0.2614], ["H", 0.5973, 0.1508, 0.246], ["H", 0.7041, 0.6267, 0.2401], ["H", 0.8431, 0.133, 0.2029], ["H", 0.3798, 0.1733, 0.9054], ["H", 0.584, 0.9807, 0.9131], ["H", 0.5988, 0.5289, 0.9284], ["H", 0.7921, 0.4268, 0.9089]]}, "definitions": "The barrier for holes is the channel's valence edge less the insulator's, and that for electrons is the insulator's conduction edge less the channel's. By our own rule, the glass's valence edge passes over one filled level for every 20 anions, which in oxides usually puts it 0.2 to 0.7 eV under the highest, and with nitrogen can put it further. Its conduction edge passes over up to as many empty levels that are spread over fewer than ten atoms.", "run_times": ["r²SCAN and HSE06 on the channel in our DFT code, 2 runs (3 to 12 atoms): 24 to 45 s each on 16 vCPUs (AMD EPYC, Intel Xeon).", "melt, quench and vibrations of the glass with PET-MAD, 6 runs (120 atoms): 2,416 to 3,695 s each on 4 vCPUs (AMD EPYC).", "r²SCAN relaxation of the glass in our DFT code, 6 runs (120 atoms): 203 to 522 s each on 16 vCPUs (AMD EPYC).", "levels of the glass in our DFT code, once with HSE06 and twice with dielectric-dependent PBE0, 6 runs (120 atoms): 329 to 524 s each on 16 vCPUs (AMD EPYC).", "melt and quench of the film with PET-MAD, 16 runs (156 atoms): 2,394 to 3,899 s each on 4 vCPUs (AMD EPYC).", "relaxation of the sheet on the film with PET-MAD and D3, 16 runs (192 atoms): 492 to 819 s each on 4 vCPUs (AMD EPYC).", "r²SCAN+rVV10 relaxation of the stack in our DFT code, 16 runs (192 atoms): 117 to 301 s each on 16 vCPUs (AMD EPYC, Intel Xeon)."]}